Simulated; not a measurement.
{"formula": "Ru4Al13", "space_group": "C2/m", "property": "Bader charges", "method": {"name": "r²SCAN, with Bader's analysis of the density", "program": "our DFT code", "known_error": "In our tests on over 100 crystals, our DFT code's and VASP's mean charges of an element differed by 0.01 e in the median, and by about 0.3 e at most, in perchlorates, where our DFT code's match a calculation with all the electrons."}, "notes": ["Sites are numbered by element in the order of the structure's list, and are given only where an element's atoms differ by 0.05 e or more.", "A Bader charge is not an oxidation state: in a salt it's usually smaller, and in an alloy it also counts how the atoms share the space.", "Our own script averages the atoms' charges, and gives any maximum of the density on a bond between two like atoms of a non-metal or metalloid to those atoms.", "Electrons between the atoms, as in an electride, count as an atom's unless the density has a maximum there."], "structure": {"cell": {"a": 15.862, "b": 8.163, "c": 12.695, "beta": 107.77}, "sites": [["Ru", "4i", 0.0982, 0, 0.875], ["Ru", "4i", 0.0991, 0, 0.5154], ["Ru", "4i", 0.4085, 0, 0.5126], ["Ru", "4i", 0.4148, 0, 0.1174], ["Ru", "8j", 0.1813, 0.2973, 0.2221], ["Al", "2a", 0, 0, 0], ["Al", "4h", 0, 0.2495, 0.5], ["Al", "4i", 0.0178, 0, 0.6702], ["Al", "4i", 0.1757, 0, 0.2157], ["Al", "4i", 0.1886, 0, 0.7259], ["Al", "4i", 0.2619, 0, 0.5495], ["Al", "4i", 0.2649, 0, 0.9561], ["Al", "4i", 0.4192, 0, 0.7152], ["Al", "4i", 0.428, 0, 0.9198], ["Al", "4i", 0.4319, 0, 0.3257], ["Al", "8j", 0.0091, 0.2332, 0.1696], ["Al", "8j", 0.1331, 0.2167, 0.3917], ["Al", "8j", 0.1362, 0.2227, 0.0192], ["Al", "8j", 0.179, 0.278, 0.836], ["Al", "8j", 0.1858, 0.28, 0.6092]], "relaxed_in": "r²SCAN", "starting_structure": "a calculated one from the Materials Project"}, "values": {"mean_charges_e": {"Ru": -5.13, "Al": 1.58}, "charges_of_unlike_sites_e": {"Ru1": -5.7, "Ru2": -5.02, "Ru3": -4.94, "Ru4": -5.07, "Ru5": -5.04, "Al1": 1.24, "Al2": 1.75, "Al3": 1.56, "Al4": 1.62, "Al5": 1.77, "Al6": 1.69, "Al7": 1.51, "Al8": 1.72, "Al9": 1.78, "Al10": 1.48, "Al11": 1.6, "Al12": 1.51, "Al13": 1.5, "Al14": 1.52, "Al15": 1.52}, "mean_basin_volumes_Å3": {"Ru": 37.4, "Al": 8.6}}, "ground_state": {"method": "r²SCAN", "program": "our DFT code", "energy_above_hull_meV_per_atom": 0, "magnetic_order": "none"}, "run_times": {"this_property": ["Our DFT code, r²SCAN single point with Bader charges (51 atoms, 120 k-points): 1.8 min on 16 vCPUs (Intel Xeon)."]}}